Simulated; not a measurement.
{"film": "TiN", "face": "TiN(100)", "precursor": "Ti(CH3)Cl3", "co_reactants": ["H2", "NH3"], "about": "A calculated cycle of thermal atomic layer deposition (ALD), in growth on one face of the film itself, so it says nothing of nucleation on another material. Its values are calculated, and use a measurement only where they say so. The precursor and the process may never have been tried, and volatility wasn't calculated. * marks an adsorbed species, (g) a gas and (s) a solid. Formulas show which atoms are joined, and no multiple bonds.", "caveat": "In rev-vdW-DF2's tests of this slab with Cl, CO and an adatom, a finer k-mesh than the energies' moved an energy of adsorption by up to 0.03 eV (1.4%), a wider cell (where the site was the same) by 0.010 eV (0.5%), and more held layers by 0.12 eV (6.2%), where the percentages are of those energies' mean size. Its low work function can bring the program's warning of density in the vacuum, but 7.5 Å more vacuum moved the energies of NH₃, NH₂ and Br by under 0.001 eV (0.1% of their binding). Vibrations are taken on a rigid slab, so by the reduced mass the stretch of a bond to one of its N, other than H's, can be a quarter or more too low.", "series": ["Thermal ALD on TiN(100) with H2 and then NH3, in which the metal's precursor changes", "Thermal ALD on TiN(100) from Ti(CH3)Cl3, in which the co-reactant changes", "Thermal ALD from Ti(CH3)Cl3 and H2 and then NH3, in which the film or its face changes"], "conditions": "Ti(CH3)Cl3 at 10 Pa for 2 s, then H2 at 100 Pa for 10 s, then NH3 at 100 Pa for 10 s, each followed by 5 s in vacuum.", "method": {"slab": "The slab was cut from the crystal at rev-vdW-DF2's lattice (a = 4.230 Å), and is 6.4 Å thick, with its lowest 50% of atoms held and N and Ti outermost. In rev-vdW-DF2 it had the lowest surface energy of 6 endings with the film's own formula, of 6 low-index faces that aren't polar, each in its smallest cell.", "dft": "Plane-wave PAW DFT in our DFT code. Each adsorbed fragment and each step was calculated alone on a slab about 11 to 14 Å wide. Learned potentials proposed poses and paths, and rev-vdW-DF2 gave the structures and the adsorbates' harmonic vibrations. r²SCAN+rVV10, optB88-vdW and RPBE are single points on those. optB88-vdW is close kin to rev-vdW-DF2, so their agreement shows little. RPBE has no dispersion, and can leave a molecule unbound on those structures, which acts as a false barrier to its landing, so its kinetics means little for bulky precursors.", "network": "The steps were listed by rule: the loss of each ligand, the scissions of small fragments, chosen transfers of H and of ligands, and the ways to volatile products. A step outside that list may be faster. A metal complex or silane that any of our cycles doses is taken only in the pose in which it lands, even where a step makes it on the face. Some have a form that is lower by 0.2 to about 2 eV, so such a step can be far too slow. No step here joins C* to C2*, which can matter. On a nitride the metal can also take one NH3, or a fragment of it, which may have fewer H as ligands leave. It keeps that while its other ligands leave in one assumed order. The metal and its N then join a nitride as at a kink, bare or with one adsorbed O, or in the further run with one halogen, and nitrides can grow in every run. No N bridges two adsorbed metal atoms, and the slab's own N can be bonded to, but leaves only by way of the solid. An amine or a hydrazine gives the metal N only by breaking on the face. For crowding, species with only N, H and the metal count as a co-reactant's, whichever reactant brought their N.", "rates": "Harmonic transition-state theory, on the adsorbates' own modes less a saddle's lowest, with those under 50 cm⁻¹ raised to that, and ideal gases with their full entropy. There's no tunnelling, and equivalent paths count once. Diffusion and a molecule's landing in its adsorbed state are assumed to have no barrier. An atom joins or leaves a solid, with no barrier, as a bare adatom. On a flat face a lone one usually lies well above the solid, so the last ligand may leave more easily at a real step or island. A metal atom can also do so with one of the face's O, as at a kink, and in a further run with one halogen. Either can give etching, which may or may not be real. Where DFT's layers of a compound film's own elements, or of Al or Zn, gather into islands, atoms also pass straight between those and the solids, which can speed etching as well as growth, though a step's values are a lone adatom's. Other atoms first have to leave theirs.", "simulation": "Our own mean-field rate equations, with 15 sites a nm² and nothing fitted to measurements, ran from the clean face for up to 100 cycles. Residues can go on building up for thousands, so even a growth that isn't marked as still changing may later fall, or stop. By-products never return, one with a metal, Si or B but no C or H leaves no faster than its vapour pressure in that functional allows (where it isn't also a reactant, and the calculated solids and 100 Pa of O2 can make it up; RPBE's is often many powers of ten above the others', and can give false etching), and the face keeps its structure. In a cycle, residues stay on top and block the face, and a solid that their chemical potentials favour is only noted. The precursor was also run by itself, on the steps that all its cycles on this face share, and once more with its metal's carbides, nitrides, oxides and phosphides free to grow and one atomic layer of the film within reach. Any carbon of its own can also become graphite, with no barrier, in a third such run, and in no other. In those three its own O, and its N except on a nitride, are crowded as its other fragments are. No other solid has a surface of its own, so the model can miss the growth of an oxide that ends a real window. The cycles ended sooner only where they repeated exactly, or were very slow to integrate. Any others are marked as still changing if their deposit varied by over 5% plus 0.005 atoms a nm² in the last 30, unless they swing. A swing's mean can depend on the time steps. The metal and each calculated compound of the film's two elements can grow, with no barrier to nucleation or to mixing, though a bare metal atom reaches a compound only through its pure solid, and one atomic layer of the earlier film can react in each cycle, or in the whole of a reactant's run by itself. Many windows rest on that depth. Bare foreign adatoms that are under 1e-20 a site name no solid, unless the face also holds islands of them, or bare carbon chains.", "crowding": "A fragment's binding weakens as in DFT's layers of it, or of one with the same two or more atoms other than H, and steeply beyond the densest, which a small cell can make too sharp for a large ligand. Any other, and NH3, is raised by the layer's spreading pressure times its van der Waals footprint, and if it's volatile by at most its binding. Any attraction in DFT's layers is left out, unless single atoms gather into islands. A gas with a calculated vapour pressure counts as volatile above 1e-4 Pa, a sharp switch that can itself start or stop the growth. Only this cycle's own layers lend their curves, so another cycle on this face may crowd the same fragment differently. A molecule that may lie on top of the layer takes almost no room, so one that evaporates slowly can pile up past a layer. A metal complex's saddle is raised as its reactants are, and any other by the mean of its two sides. There are no hydrogen bonds between unlike species, so NH3 and H2O are hindered too much. In 5678 of our rev-vdW-DF2 calculations of a fragment or a saddle in a layer of another, made after this rule was chosen, the mean rise was 0.52 eV, and 0.80 eV by this rule, whose mean error was 0.50 eV (77% of the rises' mean size). 40% of those layers were of O, CO, Cl or F, and 75% on pure metals. A full layer can jam, since a step's products need their whole size in it, which can give a false lack of growth. Growth can be very sensitive to those sizes: making one residue 7% smaller cut one cycle's a hundredfold, and giving fragments that differ only in H their own sizes, in place of one, moved some onsets by over 200 K, in several functionals alike. The model also assumes that H crowds only H, that bare metal atoms crowd only each other, that a co-reactant's own O, N, halogen, Si, B, Al or Zn species crowd only each other (but for O beside a halide or oxide precursor), and that all the rest crowd each other. In DFT's layers those groups do crowd each other. The assumption stands in for a real layer's defects and for reactions on top of it, so the groups' amounts can add up to more than a real face holds. One further run has a single group."}, "checks_against_measurements": ["This model missed our pass mark against published processes (70% of each outcome right, and temperatures within 50 K, better than guessing their median and 75% in order). So did an earlier version, whose cases guided its changes. It ran at its own doses, on flat faces, and is fitted to no case, but wasn't built blind to any. Growth counted, self-limited or not, at any temperature that the paper tried, unless one foreign solid stayed favoured. The figures are rev-vdW-DF2's. Its new cases are too few for a pass. Of 6 processes that grew the metal, it grew it in 3, but all of those are just old cases with one more dose. In 6 that grew an oxide or a nitride, it grew no metal, but nothing else either. For 7 precursors, its temperatures of decomposition were a mean 219 K from the published ones (42% of the absolute temperature; +162 K with its sign), or 120 K (23%; +40 K) if their carbon can become graphite, against 85 K for guessing their median. Many of the published ones are only upper bounds, and one is disputed. On the old cases, which are no test of the changes, it grew the metal in 19 of the 24 that did (RPBE in 4, and rev-vdW-DF2 in 2 if every adsorbate crowds every other), and wrongly in 3 of the 11 that didn't. It was off by 78 K (16%; +58 K) in 18 lowest reported temperatures of growth, against 47 K for guessing, and by 267 K (50%; +255 K) in 8 of decomposition, or 126 K (24%; +37 K) with graphite, against 86 K. Temperatures outside 50 to 650 °C count as those ends, and without graphite 9 of the 15 precursors didn't decompose below 650 °C. Most of the processes that grew the metal burn the ligands of Ru, Rh or Ir, and none confirms the model's growth from a chloride, or of a silicide or an aluminide.", "The model also missed our pass mark on published processes for Co, Cu, Ni, Pt, W and four nitrides, with no silicide or aluminide among them. They were listed beforehand, but the model was then changed after runs on closely related cycles, and a few weren't calculated. In rev-vdW-DF2 it grew the metal in 13 of 15 that did (7 if every adsorbate crowds every other, and 4 in RPBE), though two of those were only a Cu precursor's own decomposition. The count stayed at 13 until more of nitrogen's steps were added, which made it 14, but that came after these results had been seen, so the gain is no test. It grew the metal in just 2 of 12 more that had been set aside as poorer tests. It grew a conducting nitride in 2 of 10 that did, and only from 450 °C. Of 28 that gave an oxide, another nitride or nothing, it wrongly grew the conductor in 11 (4 with that crowding), and nothing in 14. With O₂ or O₃ as the only co-reactant, all 12 processes of Co, Cu, Ni and W really gave oxides, but it gave the metal in 7. It was off by a mean 122 K (23% of the absolute temperature; +89 K with its sign) in 11 lowest reported temperatures of growth, most of all on the nitrides, against 79 K for guessing their median. In 11 temperatures of decomposition, many only bounds and none on Cu or Ni, it was off by 264 K (51%; +264 K), or 135 K (26%; +84 K) with graphite, against 66 K. Those figures count as 650 °C the 2 that didn't grow below that, and the 7 that didn't decompose (1 with graphite).", "Against the tabulated enthalpies of 26 whole reactions of 12 precursors (halides, carbonyls and RuO₄), for each molecule of precursor, the mean absolute error was 1.57 eV (47% of the mean size) in rev-vdW-DF2, 1.59 (47%) in r²SCAN+rVV10, 1.94 (57%) in optB88-vdW and 1.76 (52%) in RPBE. Every one was too far uphill in every method, so the methods' spread doesn't show this error. VASP repeated three of them in all but RPBE, and was a further 0.05 to 0.36 eV uphill (2% to 13% of the error). In rev-vdW-DF2, 93 differences between them of over 0.3 eV (5.1 on average) were 15% off, and 95% had the right sign. So rev-vdW-DF2 missed our pass mark (0.5 eV and 15%). For 3 that burn two precursors' ligands, the mean absolute error was 5.53 eV (8.9% of the mean size) in rev-vdW-DF2, 4.46 (7.1%) in r²SCAN+rVV10, 5.67 (9.1%) in optB88-vdW and 4.88 (7.8%) in RPBE. So rev-vdW-DF2 missed our pass mark (the same).", "Against 15 barriers of small molecules on Ru, Rh, Ir and NiAl, derived from measurements (three are those of functionals that match molecular beams, one of them RPBE), the mean absolute error was 0.41 eV (46% of the mean size) in rev-vdW-DF2, 0.50 (55%) in r²SCAN+rVV10, 0.35 (39%) in optB88-vdW and 0.16 (18%) in RPBE. On average rev-vdW-DF2 put the 7 from the gas 0.56 eV (77%) too low, the 5 splittings on the surface 0.29 eV (31%) too low and the 3 recombinations 0.28 eV (22%) too high. In rev-vdW-DF2, 29 differences between them of over 0.2 eV (0.87 on average) were 58% off, and 86% had the right sign. So rev-vdW-DF2 missed our pass mark (0.2 eV and 25%, with differences under 50% off and 85% right in sign). RPBE met it. Trends between faces are barely tested. No measured case had a halogen, a precursor or a large ligand, or was on Mo or a silicide.", "Against 9 binding energies of H, O and small molecules on Ru, Rh and Ir, derived from measurements, the mean absolute error was 0.33 eV (29% of the mean size) in rev-vdW-DF2, 0.49 (43%) in r²SCAN+rVV10, 0.33 (29%) in optB88-vdW and 0.29 (25%) in RPBE. In rev-vdW-DF2, all of them were too strong. RPBE's error is mostly that of NH₃ and two alkanes, which it binds too weakly or not at all. In rev-vdW-DF2, 7 differences between them of over 0.2 eV (0.61 on average) were 25% off, and 100% had the right sign. So rev-vdW-DF2 missed our pass mark (0.2 eV and 25%, with differences under 50% off and 85% right in sign). Trends between faces are barely tested. No measured case had a halogen, a precursor or a large ligand, or was on Mo or a compound."], "this_network": {"fragments": 76, "steps": {"with a saddle": 139, "with no saddle on their lowest proposed path": 2, "with an estimated top": 12, "dropped, since a fragment of theirs falls apart by itself": 2, "left out for want of a value": 2}, "layers": 13, "left_out": ["TiNCl3* + H* → TiNCl2* + HCl*", "Ti(NH2)Cl* + H* → Ti(NH2)* + HCl*"]}, "how_steps_are_given": "Each functional's list is the reaction energy and the barrier (electronic, in eV), and log10 of the rate constant per second at 200, 300 and 400 °C. All are for the bare face, and count from reactants that lie apart, so crowding changes them. A rate is the constant times each reactant's coverage, and a landing's is for one site at its dose's pressure. The bonds and the prefactor are rev-vdW-DF2's, and the prefactor goes with the electronic barrier at 300 °C. The lists of fastest steps rank only scissions, chosen transfers and desorption, and not additions or most other reverse steps, which may be faster.", "cycle": {"simulation": "rev-vdW-DF2's at 375 °C", "outcome": "self-limited growth", "its last cycle's balance for each Ti atom, to two figures, without traces but with side reactions, which an endless supply of gas can make huge": "16 Ti(CH3)Cl3(g) + NH3(g) → TiN(s) + 3 TiCl4(g) + 12 TiCl3(g) + 0.045 C2H2(g) + 0.067 H2(g) + 13 CH3(g) + 3 CH4(g)", "doubt": "For its gases to leave at 375 °C, the model's crowding has to weaken their binding: TiCl4's by at least 1.3 eV. On a real face they may stay, or react in another way.", "route": "One closed route along that cycle's net flows, for one unit of TiN. Others run beside it, so its net reaction needn't be the balance. On balance this route takes up no H2.", "net": {"reaction": "4 Ti(CH3)Cl3(g) + NH3(g) → TiN(s) + 3 TiCl4(g) + CH3(g) + 3 CH4(g)", "electronic energy, and free energy at 200, 300 and 400 °C with each gas at 1 bar, in eV": {"rev-vdW-DF2": [-3.19, -3.9, -4.03, -4.15], "r²SCAN+rVV10": [-3.24, -3.95, -4.08, -4.2], "optB88-vdW": [-3.18, -3.89, -4.02, -4.14], "RPBE": [-2.58, -3.29, -3.42, -3.54]}, "agreement": "The functionals agree on the sign at 300 °C, where they differ by up to 0.66 eV, or 17% of its mean size."}, "doses": [{"dose": "Ti(CH3)Cl3", "sum": "4 Ti(CH3)Cl3(g) + Ti(NH)Cl3* + TiNCl3* → 1/2 TiN(s) + 3 TiCl4(g) + Ti(CH2)Cl3* + 3/2 TiNCl2* + CH3(g) + 2 CH4(g)", "steps": [{"step": "Ti(CH3)Cl3(g) → Ti(CH3)Cl3*", "times": "4", "rev-vdW-DF2": [-3.45, 0.0, 3.8, 3.8, 3.7], "r²SCAN+rVV10": [-3.93, 0.0, 3.8, 3.8, 3.7], "optB88-vdW": [-3.59, 0.0, 3.8, 3.8, 3.7], "RPBE": [-1.63, 0.0, 3.8, 3.8, 3.7]}, {"step": "Ti(CH3)Cl3* → Ti(CH2)Cl3* + H*", "rev-vdW-DF2": [1.05, 1.39, -1.0, 1.4, 3.1], "r²SCAN+rVV10": [0.87, 1.42, -1.3, 1.1, 2.8], "optB88-vdW": [0.95, 1.44, -1.6, 0.9, 2.6], "RPBE": [0.99, 1.44, -1.5, 0.9, 2.7], "bonds_at_the_saddle": "C–H 1.72 Å", "log10_prefactor": 13.6}, {"step": "Ti(CH3)Cl3* → TiCl3* + CH3*", "rev-vdW-DF2": [1.02, 1.51, -2.3, 0.5, 2.4], "r²SCAN+rVV10": [0.95, 1.65, -3.8, -0.7, 1.4], "optB88-vdW": [0.96, 1.5, -2.2, 0.6, 2.5], "RPBE": [0.71, 1.47, -1.8, 0.9, 2.8], "bonds_at_the_saddle": "Ti–C 3.72 Å", "log10_prefactor": 13.8}, {"step": "Ti(NH)Cl3* → Ti(NH)Cl2* + Cl*", "rev-vdW-DF2": [0.61, 0.86, 4.0, 5.6, 6.7], "r²SCAN+rVV10": [0.65, 0.92, 3.3, 5.0, 6.2], "optB88-vdW": [0.59, 0.84, 4.2, 5.7, 6.8], "RPBE": [0.33, 0.77, 5.0, 6.4, 7.4], "bonds_at_the_saddle": "Ti–Cl 3.85 Å", "log10_prefactor": 13.1}, {"step": "TiNCl3* → TiNCl2* + Cl*", "rev-vdW-DF2": [0.31, 0.66, 5.9, 7.1, 8.0], "r²SCAN+rVV10": [0.33, 0.72, 5.3, 6.6, 7.5], "optB88-vdW": [0.3, 0.65, 6.0, 7.2, 8.1], "RPBE": [0.06, 0.59, 6.6, 7.7, 8.5], "bonds_at_the_saddle": "Ti–Cl 3.78 Å", "log10_prefactor": 12.9}, {"step": "Ti(NH)Cl2* → TiNCl2* + H*", "rev-vdW-DF2": [0.73, 1.2, 0.5, 2.5, 4.0], "r²SCAN+rVV10": [0.55, 1.22, 0.2, 2.3, 3.8], "optB88-vdW": [0.62, 1.27, -0.2, 1.9, 3.5], "RPBE": [0.68, 1.3, -0.6, 1.7, 3.2], "bonds_at_the_saddle": "N–H 1.36 Å", "log10_prefactor": 13.1}, {"step": "Ti(CH3)Cl3* + H* → TiCl3* + CH4*", "times": "2", "rev-vdW-DF2": [-0.04, 0.45, 8.0, 8.9, 9.5], "r²SCAN+rVV10": [0.14, 0.62, 6.2, 7.4, 8.2], "optB88-vdW": [0.02, 0.53, 7.1, 8.2, 8.9], "RPBE": [-0.4, 0.34, 9.2, 9.9, 10.3], "bonds_at_the_saddle": "Ti–C 2.25 Å, C–H 1.47 Å", "log10_prefactor": 12.8}, {"step": "TiNCl2* → TiNCl* + Cl*", "times": "1/2", "rev-vdW-DF2": [1.22, 1.48, -2.8, -0.1, 1.9], "r²SCAN+rVV10": [1.09, 1.57, -3.8, -0.9, 1.1], "optB88-vdW": [1.17, 1.46, -2.6, 0.1, 2.0], "RPBE": [1.03, 1.44, -2.4, 0.3, 2.1], "bonds_at_the_saddle": "Ti–Cl 3.98 Å", "log10_prefactor": 12.9}, {"step": "TiNCl* → TiN* + Cl*", "times": "1/2", "rev-vdW-DF2": [1.05, 1.18, -0.2, 2.0, 3.5], "r²SCAN+rVV10": [1.22, 1.37, -2.2, 0.3, 2.1], "optB88-vdW": [1.04, 1.17, -0.1, 2.1, 3.6], "RPBE": [1.05, 1.24, -0.9, 1.4, 3.1], "bonds_at_the_saddle": "Ti–Cl 3.76 Å", "log10_prefactor": 12.4}, {"step": "TiCl3* + Cl* → TiCl4*", "times": "3", "rev-vdW-DF2": [-0.96, 0.27, 9.1, 9.6, 9.9], "r²SCAN+rVV10": [-0.88, 0.43, 7.4, 8.2, 8.7], "optB88-vdW": [-0.92, 0.28, 8.9, 9.5, 9.8], "RPBE": [-0.67, 0.46, 7.1, 7.9, 8.5], "bonds_at_the_saddle": "Ti–Cl 3.87 Å", "log10_prefactor": 11.9}, {"step": "TiCl4* → TiCl4(g)", "times": "3", "rev-vdW-DF2": [3.84, 3.84, -21.9, -15.0, -10.1], "r²SCAN+rVV10": [4.39, 4.39, -27.7, -19.8, -14.2], "optB88-vdW": [4.0, 4.0, -23.6, -16.4, -11.3], "RPBE": [2.08, 2.08, -3.1, 0.5, 3.1], "log10_prefactor": 18.8}, {"step": "TiN* → TiN(s), as at a kink, with no saddle by assumption", "times": "1/2", "reaction_energy_eV": {"rev-vdW-DF2": -4.02, "r²SCAN+rVV10": -4.18, "optB88-vdW": -3.94, "RPBE": -3.71}}, {"step": "CH3* → CH3(g)", "rev-vdW-DF2": [1.82, 1.82, -2.9, 0.2, 2.4], "r²SCAN+rVV10": [1.85, 1.85, -3.3, -0.1, 2.2], "optB88-vdW": [1.88, 1.88, -3.5, -0.2, 2.0], "RPBE": [1.46, 1.46, 0.9, 3.4, 5.2], "log10_prefactor": 16.3}, {"step": "CH4* → CH4(g)", "times": "2", "rev-vdW-DF2": [0.17, 0.17, 11.9, 12.0, 12.1], "r²SCAN+rVV10": [0.23, 0.23, 11.3, 11.5, 11.7], "optB88-vdW": [0.22, 0.22, 11.4, 11.6, 11.7], "RPBE": [-0.11, 0.0, 13.0, 13.1, 13.1], "log10_prefactor": 13.5}]}, {"dose": "H2", "sum": "Ti(CH2)Cl3* + 1/2 TiNCl2* + H2(g) → 1/2 TiN(s) + TiCl4* + CH4(g)", "steps": [{"step": "TiNCl2* → TiNCl* + Cl*", "times": "1/2", "values": "as above"}, {"step": "TiNCl* → TiN* + Cl*", "times": "1/2", "values": "as above"}, {"step": "H2(g) → H2*", "rev-vdW-DF2": [-0.12, 0.0, 5.6, 5.6, 5.6], "r²SCAN+rVV10": [-0.17, 0.0, 5.8, 5.7, 5.7], "optB88-vdW": [-0.13, 0.0, 5.7, 5.7, 5.7], "RPBE": [0.07, 0.07, 3.5, 3.9, 4.2]}, {"step": "H2* → 2 H*", "rev-vdW-DF2": [0.61, 0.89, 2.6, 4.2, 5.2], "r²SCAN+rVV10": [0.36, 0.85, 3.1, 4.5, 5.5], "optB88-vdW": [0.51, 0.94, 2.0, 3.7, 4.8], "RPBE": [0.54, 0.94, 2.1, 3.7, 4.8], "bonds_at_the_saddle": "H–H 1.19 Å", "log10_prefactor": 11.9}, {"step": "Ti(CH2)Cl3* + H* → Ti(CH3)Cl3*", "rev-vdW-DF2": [-1.05, 0.34, 8.7, 9.4, 9.9], "r²SCAN+rVV10": [-0.87, 0.54, 6.5, 7.6, 8.3], "optB88-vdW": [-0.95, 0.49, 7.1, 8.0, 8.7], "RPBE": [-0.99, 0.45, 7.5, 8.4, 9.0], "bonds_at_the_saddle": "C–H 1.72 Å", "log10_prefactor": 12.4}, {"step": "Ti(CH3)Cl3* + H* → TiCl3* + CH4*", "values": "as above"}, {"step": "TiCl3* + Cl* → TiCl4*", "values": "as above"}, {"step": "TiN* → TiN(s), as at a kink, with no saddle by assumption", "times": "1/2", "values": "as above"}, {"step": "CH4* → CH4(g)", "values": "as above"}]}, {"dose": "NH3", "sum": "TiCl4* + TiNCl2* + NH3(g) → Ti(NH)Cl3* + TiNCl3* + H2(g)", "steps": [{"step": "TiCl4* → TiCl3* + Cl*", "rev-vdW-DF2": [0.96, 1.23, 0.3, 2.6, 4.2], "r²SCAN+rVV10": [0.88, 1.3, -0.5, 1.9, 3.6], "optB88-vdW": [0.92, 1.2, 0.5, 2.8, 4.3], "RPBE": [0.67, 1.13, 1.3, 3.4, 4.9], "bonds_at_the_saddle": "Ti–Cl 3.87 Å", "log10_prefactor": 13.4}, {"step": "TiNCl2* + Cl* → TiNCl3*", "rev-vdW-DF2": [-0.31, 0.34, 8.4, 9.0, 9.4], "r²SCAN+rVV10": [-0.33, 0.38, 7.9, 8.6, 9.1], "optB88-vdW": [-0.3, 0.35, 8.3, 8.9, 9.4], "RPBE": [-0.06, 0.54, 6.3, 7.3, 8.0], "bonds_at_the_saddle": "Ti–Cl 3.78 Å", "log10_prefactor": 12.0}, {"step": "NH3(g) → NH3*", "rev-vdW-DF2": [-0.86, 0.0, 5.3, 5.2, 5.2], "r²SCAN+rVV10": [-0.93, 0.0, 5.3, 5.2, 5.2], "optB88-vdW": [-0.89, 0.0, 5.3, 5.2, 5.2], "RPBE": [-0.37, 0.0, 5.3, 5.2, 5.2]}, {"step": "NH3* → NH2* + H*", "rev-vdW-DF2": [0.78, 1.06, 2.4, 4.1, 5.2], "r²SCAN+rVV10": [0.55, 1.03, 2.7, 4.3, 5.4], "optB88-vdW": [0.64, 1.08, 2.1, 3.8, 5.0], "RPBE": [0.67, 1.1, 1.9, 3.7, 4.9], "bonds_at_the_saddle": "N–H 1.51 Å", "log10_prefactor": 13.3}, {"step": "TiCl3* + NH2* → Ti(NH2)Cl3*", "rev-vdW-DF2": [-1.68, 0.1, 10.9, 11.1, 11.2], "r²SCAN+rVV10": [-1.65, 0.23, 9.5, 10.0, 10.3], "optB88-vdW": [-1.64, 0.11, 10.8, 11.0, 11.2], "RPBE": [-1.4, 0.26, 9.2, 9.7, 10.1], "bonds_at_the_saddle": "Ti–N 4.20 Å", "log10_prefactor": 12.0}, {"step": "Ti(NH2)Cl3* → Ti(NH)Cl3* + H*", "rev-vdW-DF2": [0.87, 1.38, -0.3, 2.0, 3.6], "r²SCAN+rVV10": [0.72, 1.43, -0.8, 1.6, 3.3], "optB88-vdW": [0.77, 1.44, -1.0, 1.4, 3.1], "RPBE": [0.81, 1.47, -1.3, 1.2, 2.9], "bonds_at_the_saddle": "N–H 1.41 Å", "log10_prefactor": 14.1}, {"step": "2 H* → H2*", "rev-vdW-DF2": [-0.61, 0.27, 9.3, 9.9, 10.3], "r²SCAN+rVV10": [-0.36, 0.49, 7.0, 8.0, 8.7], "optB88-vdW": [-0.51, 0.43, 7.6, 8.5, 9.1], "RPBE": [-0.54, 0.39, 8.1, 8.9, 9.4], "bonds_at_the_saddle": "H–H 1.19 Å", "log10_prefactor": 12.3}, {"step": "H2* → H2(g)", "rev-vdW-DF2": [0.12, 0.12, 13.0, 13.1, 13.1], "r²SCAN+rVV10": [0.17, 0.17, 12.6, 12.7, 12.8], "optB88-vdW": [0.13, 0.13, 13.0, 13.1, 13.1], "RPBE": [-0.07, 0.0, 13.0, 13.1, 13.1], "log10_prefactor": 14.1}]}]}, "competing_reactions": {"fastest_steps_of_each_reactant_and_ligand": {"Ti(CH3)Cl3*": [{"step": "Ti(CH3)Cl3* + H* → TiCl3* + CH4*", "values": "as above"}, {"step": "Ti(CH3)Cl3* → Ti(CH3)Cl2* + Cl*", "rev-vdW-DF2": [0.88, 1.08, 2.1, 4.1, 5.5], "r²SCAN+rVV10": [0.93, 1.14, 1.3, 3.5, 5.0], "optB88-vdW": [0.86, 1.06, 2.2, 4.2, 5.6], "RPBE": [0.6, 0.98, 3.1, 4.9, 6.2], "bonds_at_the_saddle": "Ti–Cl 3.79 Å", "log10_prefactor": 13.5}, {"step": "Ti(CH3)Cl3* → Ti(CH2)Cl3* + H*", "values": "as above"}, {"step": "Ti(CH3)Cl3* → Ti(CH3)Cl3(g)", "rev-vdW-DF2": [3.45, 3.45, -16.8, -10.6, -6.3], "r²SCAN+rVV10": [3.93, 3.93, -21.9, -14.8, -9.9], "optB88-vdW": [3.59, 3.59, -18.3, -11.9, -7.3], "RPBE": [1.63, 1.63, 2.6, 5.4, 7.4], "log10_prefactor": 19.7}], "H2*": [{"step": "H2* → H2(g)", "values": "as above"}, {"step": "H2* → 2 H*", "values": "as above"}, {"step": "H2* + Cl* → Cl* + 2 H*", "note": "No minimum was found for HCl*, whose pieces stand for it.", "rev-vdW-DF2": [0.61, 1.78, -5.9, -2.7, -0.4], "r²SCAN+rVV10": [0.36, 1.87, -6.8, -3.5, -1.1], "optB88-vdW": [0.51, 1.81, -6.3, -3.0, -0.7], "RPBE": [0.54, 1.78, -5.9, -2.7, -0.4], "bonds_at_the_saddle": "H–H 3.76 Å, H–Cl 1.30 Å", "log10_prefactor": 13.0}], "NH3*": [{"step": "NH3* + NH* → 2 NH2*", "rev-vdW-DF2": [-0.42, 0.0, 13.0, 13.1, 13.1], "r²SCAN+rVV10": [-0.51, 0.0, 13.0, 13.1, 13.1], "optB88-vdW": [-0.43, 0.0, 13.0, 13.1, 13.1], "RPBE": [-0.42, 0.04, 12.9, 12.7, 12.5], "bonds_at_the_saddle": "N–H 1.29 Å, N–H 1.34 Å", "log10_prefactor": 13.1}, {"step": "NH3* + N* → NH2* + NH*", "rev-vdW-DF2": [-0.68, 0.15, 11.6, 11.6, 11.6], "r²SCAN+rVV10": [-0.97, 0.11, 12.0, 12.0, 11.9], "optB88-vdW": [-0.91, 0.16, 11.4, 11.5, 11.5], "RPBE": [-1.06, 0.24, 10.6, 10.8, 11.0], "bonds_at_the_saddle": "N–H 1.23 Å, N–H 1.40 Å", "log10_prefactor": 12.9}, {"step": "NH3* → NH3(g)", "rev-vdW-DF2": [0.86, 0.86, 7.0, 8.4, 9.3], "r²SCAN+rVV10": [0.93, 0.93, 6.2, 7.7, 8.8], "optB88-vdW": [0.89, 0.89, 6.7, 8.1, 9.1], "RPBE": [0.37, 0.37, 12.2, 12.7, 13.0], "log10_prefactor": 15.9}, {"step": "NH3* → NH2* + H*", "values": "as above"}], "CH3*": [{"step": "CH3* → CH3(g)", "values": "as above"}, {"step": "CH3* → CH2* + H*", "rev-vdW-DF2": [1.52, 2.06, -9.0, -5.3, -2.8], "r²SCAN+rVV10": [1.59, 2.33, -11.9, -7.7, -4.8], "optB88-vdW": [1.57, 2.18, -10.3, -6.4, -3.7], "RPBE": [1.81, 2.42, -12.8, -8.5, -5.5], "bonds_at_the_saddle": "C–H 1.82 Å", "log10_prefactor": 12.7}]}, "the_precursor_alone": {"about": "One dose and purge of the precursor on the clean face at 400 °C, in rev-vdW-DF2's simulation.", "gases_given_off_less_taken_up_per_nm2": {"Ti(CH3)Cl3(g)": -31, "TiCl3(g)": 28, "CH3(g)": 27, "CH4(g)": 2.4, "TiCl4(g)": 0.51, "C2H2(g)": 0.11}, "left_on_each_nm2": {"Ti(CH2)Cl3*": 1.9, "TiCl2*": 0.3, "TiCl4*": 0.098, "Ti*": 0.085}, "doubt": "For its gases to leave at 400 °C, the model's crowding has to weaken their binding: TiCl4's by at least 1.2 eV. On a real face they may stay, or react in another way.", "one_of_its_routes": "Ti(CH3)Cl3(g) → TiCl3(g) + CH3(g)", "steps": [{"step": "Ti(CH3)Cl3(g) → Ti(CH3)Cl3*", "values": "as above"}, {"step": "Ti(CH3)Cl3* → Ti(CH3)Cl2* + Cl*", "values": "as above"}, {"step": "Ti(CH3)Cl2* → TiCl2* + CH3*", "rev-vdW-DF2": [0.67, 1.23, -0.5, 1.8, 3.4], "r²SCAN+rVV10": [0.56, 1.2, -0.2, 2.0, 3.6], "optB88-vdW": [0.59, 1.18, 0.1, 2.2, 3.8], "RPBE": [0.51, 1.27, -0.9, 1.4, 3.1], "bonds_at_the_saddle": "Ti–C 3.65 Å", "log10_prefactor": 12.6}, {"step": "TiCl2* + Cl* → TiCl3*", "rev-vdW-DF2": [-0.54, 0.37, 8.4, 9.1, 9.5], "r²SCAN+rVV10": [-0.53, 0.43, 7.6, 8.5, 9.0], "optB88-vdW": [-0.49, 0.38, 8.2, 8.9, 9.4], "RPBE": [-0.41, 0.52, 6.7, 7.7, 8.4], "bonds_at_the_saddle": "Ti–Cl 3.52 Å", "log10_prefactor": 12.3}, {"step": "TiCl3* → TiCl3(g)", "rev-vdW-DF2": [3.32, 3.32, -16.4, -10.5, -6.3], "r²SCAN+rVV10": [3.58, 3.58, -19.2, -12.7, -8.2], "optB88-vdW": [3.41, 3.41, -17.4, -11.2, -7.0], "RPBE": [1.82, 1.82, -0.5, 2.7, 4.9], "log10_prefactor": 18.8}, {"step": "CH3* → CH3(g)", "values": "as above"}]}, "by_thermodynamics": {"about": "Each reactant's most favourable overall reaction by itself or with the film, whatever its rate, among the calculated solids and this network's gases, by rev-vdW-DF2's free energy at 300 °C.", "Ti(CH3)Cl3": {"reaction": "Ti(CH3)Cl3(g) → 1/4 TiC(s) + 3/4 TiCl4(g) + 3/4 CH4(g)", "electronic energy, and free energy at 200, 300 and 400 °C with each gas at 1 bar, in eV": {"rev-vdW-DF2": [-0.89, -1.03, -1.05, -1.08], "r²SCAN+rVV10": [-0.85, -0.99, -1.01, -1.04], "optB88-vdW": [-0.85, -0.99, -1.02, -1.05], "RPBE": [-0.76, -0.9, -0.92, -0.95]}, "agreement": "The functionals agree on the sign at 300 °C, where they differ by up to 0.13 eV, or 13% of its mean size."}, "H2": "none", "NH3": {"reaction": "NH3(g) → 3/2 H2(g) + 1/2 N2(g)", "electronic energy, and free energy at 200, 300 and 400 °C with each gas at 1 bar, in eV": {"rev-vdW-DF2": [0.84, -0.01, -0.12, -0.24], "r²SCAN+rVV10": [0.99, 0.14, 0.03, -0.09], "optB88-vdW": [0.77, -0.08, -0.19, -0.31], "RPBE": [0.8, -0.05, -0.16, -0.28]}, "agreement": "The functionals disagree on the sign at 300 °C, where they differ by up to 0.22 eV, or 176% of its mean size."}}, "decomposition_in_the_gas": {"method": "Single points in Gaussian bases in our DFT code, on PBE0-D3(BJ) structures, for the single steps that a search with the learned potential OrbMol-v2 found likeliest. Saddles have transition-state theory's rates, and bonds that break without one a ceiling, from rejoining at every collision. The rates are for 10 Pa of the vapour in 100 Pa of N2, and are forward ones alone, so less is lost where the products rejoin. Surfaces, chains and routes of several steps aren't counted, and can be far faster. Against 5 measured rates of silanes' and aluminium alkyls' eliminations at high pressure, the rates were off by a mean factor of 18.1 in ωB97M-V, 19.8 in PBE0-D3(BJ) and 86.0 in r²SCAN-D4. As free-energy barriers, in ωB97M-V, 8 differences between them of over 0.2 eV (0.68 on average) were 29% off, and 100% had the right sign. So ωB97M-V missed our pass mark (tenfold, with differences under 50% off and 85% right in sign). No transition metal's rate was checked, nor the slowing at low pressure. These rates aren't in the simulation.", "Ti(CH3)Cl3": {"fastest_at_400_°C": "Ti(CH3)Cl3 → TiCl3 + CH3", "log10 of a ceiling on the calculated channels' forward rate per second at 200, 300 and 400 °C": {"ωB97M-V": [-5.4, -1.9, 0.3], "PBE0-D3(BJ)": [-5.9, -2.3, 0.0], "r²SCAN-D4": [-7.2, -3.2, -0.7], "ωB97M(2)": [-7.0, -3.1, -0.6], "CCSD(T)": [-7.2, -3.2, -0.7]}}, "H2": {"fastest_at_400_°C": "H2 → 2 H", "log10 of a ceiling on the calculated channels' forward rate per second at 200, 300 and 400 °C": {"ωB97M-V": [-39.8, -31.6, -25.8], "PBE0-D3(BJ)": [-38.0, -30.1, -24.5], "r²SCAN-D4": [-39.4, -31.3, -25.6], "ωB97M(2)": [-39.8, -31.6, -25.8], "CCSD(T)": [-40.2, -31.9, -26.1]}}, "NH3": {"fastest_at_400_°C": "NH3 → NH2 + H", "log10 of a ceiling on the calculated channels' forward rate per second at 200, 300 and 400 °C": {"ωB97M-V": [-38.2, -29.6, -23.6], "PBE0-D3(BJ)": [-36.8, -28.6, -22.7], "r²SCAN-D4": [-36.3, -28.1, -22.3], "ωB97M(2)": [-38.4, -29.8, -23.8], "CCSD(T)": [-37.9, -29.4, -23.5]}}}}, "simulated_growth": {"about": "Simulated every 25 °C. Growth is the metal's atoms a nm² in the last cycle, and counts from 0.15. It's unlimited, as in chemical vapour deposition, if it's over 30 or if a dose of the precursor by itself still deposits over a quarter as much after 200 to 1,900 s of it, on the shared steps, which lack any traps or routes that this cycle's add. That deposit may then still be changing, by tenfold or more. What one reactant deposits otherwise is named at about that share, and etching is a net loss of the metal. Such rates assume an endless supply of gas. Self-limited growth needn't be saturated, since the cycle may clear the residues that stop a reactant by itself. A window is where growth is self-limited, the metal's share of the deposit is within 9 at.% of the film's, the precursor doesn't go on depositing with its residues, and no foreign solid is named. One is named only if it's favoured at the end of every dose (in unlimited growth, of the precursor's), among the elements and the incomplete set of compounds, nearly all binary, that were calculated. The face also has to hold over one atom a nm² of each of its foreign elements, even if only in whole ligands, so a solid may be favoured within a window too. Of several, the one that gains most for each of its atoms is named, though another may be more stable. All four functionals put every checked deposition from a halide, a carbonyl or RuO4 too far uphill, by about half of its enthalpy's mean size, so a lack of growth, or etching, may be false even where they agree.", "doubt": "On a nitride the model has only some of the states through which a real cycle may run, and the metal has to lose its halogens and organic ligands before it joins the film. That can decide the outcome, so a lack of growth may be false. In rev-vdW-DF2 a deposit of another composition grows at 650 °C, which doesn't count as the film. At 650 °C the solids gain 0.57 N for each Ti. Any metal from the precursor by itself grows at this compound face's rates, though it would soon cover the face, so such growth may be false. The precursor's carbon has no sink in the model's main runs, so any that stays shuts the face, and limits the growth by assumption. A lack of deposition by the precursor alone, or a window's upper end, is therefore no sign that it's stable. In the other limit, if its carbon can also become graphite with no barrier, which may be too easy, the precursor alone first goes on depositing at 425 °C in rev-vdW-DF2. Only bare C atoms and chains become graphite, so any other fragments can jam the face, and delay that by over 100 K.", "rev-vdW-DF2": {"outcomes": {"50 to 325 °C": "no growth of TiN", "350 to 425 °C": "self-limited growth", "450 to 500 °C": "unlimited growth, with solid C favoured", "525 to 625 °C": "unlimited growth, with solid TiC favoured", "650 °C": "unlimited growth, off the film's composition, with solid TiC favoured"}, "°C": [100, 150, 200, 250, 300, 350, 400], "Ti in a cycle": [0, 0, 0, 0, 0.014, 0.24, 1.7], "N in a cycle": [0, 0, 0, 0, 0.014, 0.24, 1.7], "Ti from the precursor alone, with no sink for its carbon": [0, 0, 0, 0, 0, 0, 0.1], "Ti from the precursor alone, if its residues can form solids, and its carbon graphite, with no barrier": [0, 0, 0, 0, 0, 0, 0.1], "C left in broken ligands by its first dose": [0, 0.045, 0.66, 1.7, 2.1, 2.2, 2.0], "at_325_°C_where_the_cycles_give_no_growth": {"left_on_each_nm2": {"TiNCl2*": 2.6, "Ti(NH)Cl3*": 0.23, "TiNCl3*": 0.079, "Ti(NH)Cl2*": 0.06}, "most_limiting_step": "TiNCl* → TiN* + Cl*, in the dose and purge of H2. Its barrier on the bare face is 1.18 eV. Made ten times faster both ways, it raises the growth a few cycles later from 0.11 to 0.23, the most of 14 tried that pile up no residue. Over the last 20 of 200 more cycles the mean growth is 0.23 with that haste, and 0.11 without."}}, "r²SCAN+rVV10": {"outcomes": {"50 to 425 °C": "no growth of TiN", "450 to 525 °C": "self-limited growth", "550 to 600 °C": "unlimited growth, with solid C favoured", "625 to 650 °C": "unlimited growth, with solid TiC favoured"}, "°C": [100, 150, 200, 250, 300, 350, 400], "Ti in a cycle": [0, 0, 0, 0, 0, 0, 0.0087], "N in a cycle": [0, 0, 0, 0, 0, 0, 0.0087], "Ti from the precursor alone, with no sink for its carbon": [0, 0, 0, 0, 0, 0, 0], "Ti from the precursor alone, if its residues can form solids, and its carbon graphite, with no barrier": [0, 0, 0, 0, 0, 0, 0], "C left in broken ligands by its first dose": [0, 0.022, 0.51, 1.7, 2.2, 2.4, 2.4], "at_400_°C_where_the_cycles_give_no_growth": {"left_on_each_nm2": {"TiNCl3*": 1.9, "TiNCl2*": 0.77}, "most_limiting_step": "TiNCl* → TiN* + Cl*, in the dose and purge of H2. Its barrier on the bare face is 1.37 eV. Made ten times faster both ways, it raises the growth a few cycles later from 0.0087 to 0.019, the most of 25 tried that pile up no residue. Over the last 20 of 200 more cycles the mean growth is 0.018 with that haste, and 0.0087 without."}}, "optB88-vdW": {"outcomes": {"50 to 325 °C": "no growth of TiN", "350 to 450 °C": "self-limited growth", "475 to 575 °C": "unlimited growth, with solid C favoured", "600 to 650 °C": "unlimited growth, with solid TiC favoured"}, "°C": [100, 150, 200, 250, 300, 350, 400], "Ti in a cycle": [0, 0, 0, 0, 0, 0.23, 1.6], "N in a cycle": [0, 0, 0, 0, 0, 0.23, 1.6], "Ti from the precursor alone, with no sink for its carbon": [0, 0, 0, 0, 0, 0, 0.042], "Ti from the precursor alone, if its residues can form solids, and its carbon graphite, with no barrier": [0, 0, 0, 0, 0, 0, 0.046], "C left in broken ligands by its first dose": [0, 0.01, 0.36, 1.6, 2.2, 2.3, 2.2], "at_325_°C_where_the_cycles_give_no_growth": {"left_on_each_nm2": {"TiNCl2*": 2.2, "TiNCl3*": 0.68, "NH*": 0.064}, "most_limiting_step": "TiNCl* → TiN* + Cl*, in the dose and purge of NH3. Its barrier on the bare face is 1.17 eV. Made ten times faster both ways, it raises the growth a few cycles later from 0.0048 to 0.3, the most of 22 tried that pile up no residue. Over the last 20 of 200 more cycles the mean growth is 0.3 with that haste, and 0.0048 without."}}, "RPBE": {"outcomes": {"50 to 175 °C": "no growth of TiN", "200 to 300 °C": "no growth of TiN, with solid C favoured", "325 to 575 °C": "no growth of TiN", "600 to 625 °C": "unlimited growth, off the film's composition", "650 °C": "unlimited growth"}, "°C": [100, 150, 200, 250, 300, 350, 400], "Ti in a cycle": [0, 0, 0, 0, 0.015, 0.059, 0.098], "N in a cycle": [0, 0, 0, 0, 0.015, 0.059, 0.097], "Ti from the precursor alone, with no sink for its carbon": [0, 0, 0, 0, 0.027, 0.012, 0.028], "Ti from the precursor alone, if its residues can form solids, and its carbon graphite, with no barrier": [0, 0, 0, 0, 0.027, 0.013, 0.042], "C left in broken ligands by its first dose": [0, 0, 0.098, 0.58, 0.76, 0.52, 0.29], "at_400_°C_where_the_cycles_give_no_growth": {"left_on_each_nm2": {}, "most_limiting_step": "TiCl4* → TiCl4(g), in the dose and purge of Ti(CH3)Cl3. Its barrier on the bare face is 2.08 eV. Made ten times faster both ways, it raises the growth a few cycles later from 0.098 to 0.55, the most of 31 tried that pile up no residue. Over the last 20 of 200 more cycles the mean growth is 0.55 with that haste, and 0.098 without."}}, "rev-vdW-DF2, if every adsorbate crowds every other": {"50 to 300 °C": "no growth of TiN", "325 to 400 °C": "self-limited growth", "425 to 525 °C": "unlimited growth, with solid C favoured", "550 to 600 °C": "unlimited growth, with solid TiC favoured", "625 to 650 °C": "unlimited growth, off the film's composition, with solid TiC favoured"}, "rev-vdW-DF2, if a metal atom can join or leave the film with one halogen, as at a kink": {"50 to 250 °C": "no growth of TiN", "275 to 400 °C": "self-limited growth", "425 to 500 °C": "unlimited growth, with solid C favoured", "525 to 575 °C": "unlimited growth, with solid TiC favoured", "600 to 650 °C": "unlimited growth, off the film's composition, with solid TiC favoured"}}, "one_simulated_cycle": {"about": "Cycle 14 of rev-vdW-DF2's simulation at 375 °C, on each nm². Only the largest amounts are given.", "doses": [{"dose": "Ti(CH3)Cl3", "gases_given_off_less_taken_up": {"Ti(CH3)Cl3(g)": -11, "CH3(g)": 8.3, "TiCl3(g)": 7.9, "TiCl4(g)": 2.0, "CH4(g)": 1.7, "C2H2(g)": 0.0099}, "left_after_its_purge": {"TiNCl2*": 2.0, "Ti(CH2)Cl3*": 0.6, "TiCl4*": 0.089, "TiNCl3*": 0.067}, "change_in_solids": {"TiN(s)": 0.36}}, {"dose": "H2", "gases_given_off_less_taken_up": {"H2(g)": -0.42, "CH4(g)": 0.32, "CH3(g)": 0.23, "C2H2(g)": 0.02}, "left_after_its_purge": {"TiNCl2*": 1.7, "TiCl4*": 0.66, "TiNCl3*": 0.088}, "change_in_solids": {"TiN(s)": 0.29}}, {"dose": "NH3", "gases_given_off_less_taken_up": {"NH3(g)": -0.67, "H2(g)": 0.46, "CH4(g)": 0.033, "HCl(g)": 0.0082}, "left_after_its_purge": {"TiNCl2*": 1.1, "Ti(NH)Cl3*": 0.94, "TiNCl3*": 0.44}, "change_in_solids": {}}]}, "simulated_window_up_to_400_°C": {"rev-vdW-DF2": "350 to 400 °C", "r²SCAN+rVV10": "none", "optB88-vdW": "350 to 400 °C", "RPBE": "none", "agreement": "The functionals disagree on whether there is one.", "rev-vdW-DF2, if every adsorbate crowds every other": "325 to 400 °C", "rev-vdW-DF2, if the steps whose tops weren't found have no barrier": "350 to 400 °C", "rev-vdW-DF2, if a metal atom can join or leave the film with one halogen, as at a kink": "275 to 400 °C", "what the precursor's own deposition leaves of each window if its carbon can also become graphite with no barrier": {"rev-vdW-DF2": "350 to 400 °C", "optB88-vdW": "350 to 400 °C"}, "caveat": "Within rev-vdW-DF2's window, a long dose of the precursor by itself favours solid C. It might go on decomposing on that solid, which the model can't show, so a real window may end far lower."}}